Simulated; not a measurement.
{"formula": "CaYCuS3", "space_group": "P2_1/m", "property": "band gap", "method": {"name": "HSE06, without phonons or spin–orbit coupling, but for the values that name the coupling", "program": "dft", "known_error": "In our tests on 80 compounds of Cu or Ag, HSE06 missed the measured gap by 0.35 eV on average, and was usually too narrow."}, "caution": "The crystal's structure or ground state is in some doubt; see the notes after the results.", "values": {"band_gap_eV": 1.57, "gap_type": "direct", "valence_top_at": "Γ", "conduction_bottom_at": "Γ", "least_direct_gap_eV": 1.57, "band_gap_with_spin_orbit_eV": 1.56}, "structure": {"cell": {"a": 8.017, "b": 3.842, "c": 8.484, "beta": 102.08}, "sites": [["Ca", "2e", 0.1822, 0.25, 0.2336], ["Y", "2e", 0.6706, 0.25, 0.1736], ["Cu", "2e", 0.0844, 0.25, 0.5832], ["S", "2e", 0.0976, 0.25, 0.8603], ["S", "2e", 0.575, 0.25, 0.8379], ["S", "2e", 0.7796, 0.25, 0.4965]], "relaxed_in": "r²SCAN", "starting_structure": "a calculated one from the Open Quantum Materials Database"}, "ground_state": {"method": "r²SCAN", "program": "dft", "energy_above_hull_meV_per_atom": 15, "band_gap_eV": 0.86, "magnetic_order": "none"}, "notes_on_the_results": {"notes": ["The gap with spin–orbit coupling is HSE06's, less the 0.01 eV that the coupling takes from the gap in r²SCAN on this structure.", "The remaining notes are on the crystal's structure and ground state.", "The crystal lies 15 meV per atom above another structure of this formula, one from OQMD in space group Pnma."]}, "run_times": {"this_property": ["HSE06 single point with band energies (12 atoms, 72 k-points, bands at 4 k-points): 28 s on 16 vCPUs (AMD EPYC).", "r²SCAN+SOC single point with band energies (12 atoms, 72 k-points, with a search for the band edges over many further k-points): 19 s on 16 vCPUs (AMD EPYC).", "Together these used 13 vCPU-minutes.", "Of these, the runs added for a study of the band edges with spin–orbit coupling (methods run: r²SCAN+SOC) used 5.1 vCPU-minutes.", "A calculation may also rest on runs that weren't added for it."]}}